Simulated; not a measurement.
{"formula": "Tl2SrTa2O7", "space_group": "I4/mmm", "property": "band gap", "method": {"name": "HSE06, without phonons or spin–orbit coupling, but for the values that name the coupling", "program": "dft", "known_error": "In our tests on 25 oxides of early transition metals to which it gave 2 to 4 eV, HSE06 missed the measured gap, mostly an edge of absorption, by 0.4 eV on average, and was usually too wide."}, "notes": ["HSE06's band edges were sought on its k-mesh, at points where the ground state's bands lie at or near their edges, and where its own levels pointed to a narrower gap. So a place that symmetry doesn't fix is usually taken from those bands, and is only rough.", "The change that spin–orbit coupling makes to the gap is from HSE06 made self-consistent with it.", "Coordinates of k are in the reciprocal axes of the conventional cell."], "structure": {"cell": {"a": 3.965, "c": 23.169}, "sites": [["Tl", "4e", 0, 0, 0.1954], ["Sr", "2a", 0, 0, 0], ["Ta", "4e", 0, 0, 0.4092], ["O", "2b", 0, 0, 0.5], ["O", "4e", 0, 0, 0.3287], ["O", "8g", 0, 0.5, 0.082]], "relaxed_in": "r²SCAN", "starting_structure": "a calculated one, made by putting other elements into a structure from the Materials Project or the Crystallography Open Database and relaxing it with the learned potential PET-OMat"}, "values": {"band_gap_eV": 3.03, "gap_type": "indirect", "valence_top_at": "near k = (0.46, 0, 0.23)", "conduction_bottom_at": "Γ", "least_direct_gap_eV": 3.69, "least_direct_gap_at": "zone-boundary point k = (0, 0, 1)", "band_gap_with_spin_orbit_eV": 3.01, "least_direct_gap_with_spin_orbit_eV": 3.66}, "ground_state": {"method": "r²SCAN", "program": "dft", "energy_above_hull_meV_per_atom": 0, "band_gap_eV": 2.31, "band_gap_with_spin_orbit_eV": 2.28, "magnetic_order": "none"}, "run_times": {"this_property": ["HSE06 single point with band energies, 2 runs (12 atoms): 11 s (49 k-points, bands at 6 k-points) and 12 s (25 k-points, bands at 2 k-points) on 16 vCPUs.", "HSE06+SOC single point with band energies (12 atoms, 25 k-points, bands at 2 k-points): 84 s on 16 vCPUs (Intel Xeon).", "Together these used 29 vCPU-minutes."]}}